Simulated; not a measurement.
{"formula": "Cs3IF2", "space_group": "Immm", "property": "relaxed structure and formation energy", "method": {"name": "r²SCAN+rVV10", "program": "dft"}, "notes": ["A learned potential took the relaxation's first steps, and DFT finished it. No distortion of lower symmetry was looked for, except any that an order of spins or orbitals brings, so the crystal may be unstable against one.", "The values with spin–orbit coupling rest on a further run, with no atom moved. All the others leave it out.", "The hull is built from a list of measured and predicted phases of these elements, in the same method. Most of those were relaxed by a learned potential and then loosely by DFT, which in a few left the potential's cell as it was.", "A label such as Cs1 counts that element's sites, in the structure's order.", "The formation energy is relative to bcc Cs, solid I₂ and F₂ molecules.", "Our list of phases has no other structure of this formula, so none was compared.", "The gap of a halide in r²SCAN+rVV10 is typically 25 to 35% too narrow, by our tests.", "With spin–orbit coupling a gap in r²SCAN+rVV10 is usually too narrow, so it needn't be nearer the real one than the gap without."], "values": {"formation_energy_eV_per_atom": -2.523, "energy_above_hull_meV_per_atom": 24, "cohesive_energy_eV_per_atom": 3.45, "band_gap_eV": 4.69, "gap_is_direct": true, "least_direct_gap_eV": 4.69, "density_g_per_cm3": 4.28, "volume_Å3_per_atom": 36.44, "magnetic_order": "none", "formation_energy_with_spin_orbit_eV_per_atom": -2.519, "band_gap_with_spin_orbit_eV": 4.42, "least_direct_gap_with_spin_orbit_eV": 4.42, "dimensions_of_bonding": 3, "is_polar": false, "nearest_neighbours_Å": {"Cs–F": 2.82, "Cs–I": 3.89}, "neighbours": {"Cs1": "2 F at 2.82 Å (180° apart) and 4 I at 3.89 Å [CsF₂I₄ octahedron, angles 82 to 98°]", "Cs2": "4 F (2 at 2.87 and 2 at 2.95 Å), 4 Cs at 4.02 Å and 2 I at 4.05 Å [CsF₄I₂ octahedron, angles 78 to 125°]", "I": "8 Cs (4 at 3.89 and 4 at 4.05 Å)", "F": "5 Cs (1 at 2.82, 2 at 2.87 and 2 at 2.95 Å)"}, "lowest_mixture_of_other_formulas": [{"formula": "CsF", "space_group": "Fm-3m", "share_of_atoms": 0.667, "formation_energy_eV_per_atom": -2.919, "structure_is_from": "the Materials Project"}, {"formula": "CsI", "space_group": "Pm-3m", "share_of_atoms": 0.333, "formation_energy_eV_per_atom": -1.802, "structure_is_from": "the Materials Project"}], "energy_above_that_mixture_meV_per_atom": 24}, "structure": {"cell": {"a": 5.105, "b": 5.873, "c": 14.582}, "sites": [["Cs", "2a", 0, 0, 0], ["Cs", "4j", 0.5, 0, 0.284], ["I", "2c", 0.5, 0.5, 0], ["F", "4i", 0, 0, 0.1936]], "relaxed_in": "r²SCAN+rVV10", "before_relaxation": {"source": "a calculated one from the Alexandria database", "space_group": "Immm", "cell": {"a": 5.052, "b": 6.087, "c": 15.31}, "sites": [["Cs", "2a", 0, 0, 0], ["Cs", "4j", 0.5, 0, 0.2882], ["I", "2c", 0.5, 0.5, 0], ["F", "4i", 0, 0, 0.191]]}}, "notes_on_the_results": {"notes": ["The relaxed crystal is itself among the listed phases, one from Alexandria.", "No moments survive from a start with parallel spins.", "The band gap is direct, at Γ."], "on_the_method": {"known_error": "On compounds with a large volume per atom in our tests, it missed measured formation enthalpies by 0.06 eV per atom and volumes by 1.7% on average. Its competing phases and elements may have used any of our builds. Put on one zero, their energies agreed within 0.13 meV per atom in nine of ten, but about one magnetic run in fifty ended in another state."}}, "run_times": {"relaxation_and_ground_state": ["The learned potential PET-MAD, first guess at the structure, which DFT may not use (6 atoms): 13 s on 4 vCPUs (AMD EPYC).", "r²SCAN+rVV10 single point, 2 runs (6 atoms): 4 s (32 k-points) and 13 s (48 k-points, spin-polarised) on 4 vCPUs (Intel Xeon).", "r²SCAN+rVV10 relaxation (6 atoms, 48 k-points, 6 steps): 10 s on 4 vCPUs (Intel Xeon).", "r²SCAN+rVV10 relaxation (6 atoms, 200 k-points, 2 steps): 4 s on 16 vCPUs (AMD EPYC).", "r²SCAN+rVV10 single point with band energies, 2 runs (6 atoms, 48 k-points): 6 s (bands at 4 k-points) and 11 s (bands at 62 k-points) on 4 vCPUs (Intel Xeon).", "r²SCAN+rVV10+SOC single point with band energies (6 atoms, 32 k-points, bands at 8 k-points): 21 s on 4 vCPUs (Intel Xeon).", "r²SCAN+rVV10+SOC single point with band energies (6 atoms, 32 k-points, with a search for the band edges over many further k-points): 9 s on 16 vCPUs (Intel Xeon).", "Together these used 8.7 vCPU-minutes."]}}